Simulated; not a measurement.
{"series": "On surfaces of HfF₄, a metal atom takes 4 OCH₃ in exchange for the surface's halide", "what_changes": "the face or the site", "about": "These values are gathered from the members' own records, and the series may have further members that aren't given here. A pair of members is compared in the methods that have both. The methods disagree on it if two put it in opposite orders, each by more than any stated margin, and it's otherwise too close to tell if one is within that margin. Signs are counted likewise. A percentage is null where the mean size is within the margin. Agreement between methods doesn't show that they're right.", "quantities": [{"quantity": "the energy to take up the last ligand from its acid, in eV", "methods_and_checks": ["A model of a step in thermal atomic layer etching. Materials and reagents are varied systematically, so this pair needn't be a known or workable etch. Each value is the energy of its equation's right side less the left, so a large positive one is a very unfavourable step. What isn't in square brackets is a gas. Each gas is the one written molecule, though some would condense or form dimers, as those of Al and Ga do strongly. Plane-wave PAW DFT, with no zero-point terms. Learned potentials proposed the structures, r²SCAN+rVV10 converged them, and any other method is a single point on those. RPBE has no dispersion term, so can put a state that dispersion binds, as it does a large adsorbed molecule, far too high. This sort missed our check against the temperatures at which chlorosilanes and TiCl₄ begin to etch fluoride powders, which tests only an order. Over 17 cases, the energy of an atom's whole removal from one flat face in r²SCAN+rVV10 put 28 of 38 like pairs (74%) in the measured order, where the mark was 75% and chance gives 50%. Those cases rest on seven slabs, and no other ligand or sort of surface was tested. With two or more ligands on the atom, one search alone can miss a far lower form. "], "members": [{"member": "HfF₄(-111)", "note": "[Hf with 3 OCH₃] + CH₃OH → [Hf with 4 OCH₃] + HF. This slab ends otherwise than ZrF₄'s of the same face, with two terminal F on the site for one, so their difference isn't the element's.", "r²SCAN+rVV10": 0.45, "HSE06-D3(BJ)": 0.47, "rev-vdW-DF2": 0.44, "RPBE": 0.93, "ωB97M-V": 0.41}, {"member": "HfF₄(100)", "note": "[Hf with 3 OCH₃] + CH₃OH → [Hf with 4 OCH₃] + HF. By a learned potential, the surface with 4 OCH₃ on its Hf atom and 4 F fewer is metastable by about 0.3 eV.", "HSE06-D3(BJ)": 0.53, "rev-vdW-DF2": 0.56, "RPBE": 0.87, "ωB97M-V": 0.57}, {"member": "HfF₄(100) with one added HfF₄ unit", "note": "[Hf with 3 OCH₃] + CH₃OH → [Hf with 4 OCH₃] + HF. It starts from a rebuilt surface, 0.09 eV below the prepared one in r²SCAN+rVV10, in which the Hf atom has 6 F as neighbours. HSE06-D3(BJ), rev-vdW-DF2 and above all RPBE put the prepared surface below the rebuilt one, which shifts their values wherever only one side is rebuilt. With 3 OCH₃, the Hf atom has moved 2.9 Å from its place in the rebuilt surface. With 4 OCH₃, the Hf atom has moved 2.9 Å from its place in the rebuilt surface.", "r²SCAN+rVV10": 0.28, "HSE06-D3(BJ)": 0.24, "rev-vdW-DF2": 0.27, "RPBE": 0.48, "ωB97M-V": 0.25}, {"member": "amorphous HfF₄", "note": "[Hf with 3 OCH₃] + CH₃OH → [Hf with 4 OCH₃] + HF. By a learned potential, the surface with 4 OCH₃ on its Hf atom and 4 F fewer is metastable by about 0.3 eV. Its own record lists a doubt.", "r²SCAN+rVV10": 0.5, "HSE06-D3(BJ)": 0.5, "rev-vdW-DF2": 0.51, "RPBE": 1.05, "ωB97M-V": 0.47}]}, {"quantity": "the energy for the atom to leave with its ligands, in eV", "methods_and_checks": ["A model of a step in thermal atomic layer etching. Materials and reagents are varied systematically, so this pair needn't be a known or workable etch. Each value is the energy of its equation's right side less the left, so a large positive one is a very unfavourable step. What isn't in square brackets is a gas. Each gas is the one written molecule, though some would condense or form dimers, as those of Al and Ga do strongly. Plane-wave PAW DFT, with no zero-point terms. Learned potentials proposed the structures, r²SCAN+rVV10 converged them, and any other method is a single point on those. RPBE has no dispersion term, so can put a state that dispersion binds, as it does a large adsorbed molecule, far too high. This sort missed our check against the temperatures at which chlorosilanes and TiCl₄ begin to etch fluoride powders, which tests only an order. Over 17 cases, the energy of an atom's whole removal from one flat face in r²SCAN+rVV10 put 28 of 38 like pairs (74%) in the measured order, where the mark was 75% and chance gives 50%. Those cases rest on seven slabs, and no other ligand or sort of surface was tested. With two or more ligands on the atom, one search alone can miss a far lower form. "], "members": [{"member": "HfF₄(-111)", "note": "[Hf with 4 OCH₃] → [vacancy] + Hf(OCH₃)₄. This slab ends otherwise than ZrF₄'s of the same face, with two terminal F on the site for one, so their difference isn't the element's.", "r²SCAN+rVV10": 3.82, "HSE06-D3(BJ)": 3.57, "rev-vdW-DF2": 3.17, "RPBE": 0.99, "ωB97M-V": 3.78}, {"member": "HfF₄(100)", "note": "[Hf with 4 OCH₃] → [vacancy] + Hf(OCH₃)₄. By a learned potential, the surface with 4 OCH₃ on its Hf atom and 4 F fewer is metastable by about 0.3 eV.", "r²SCAN+rVV10": 4.32, "HSE06-D3(BJ)": 3.82, "rev-vdW-DF2": 3.33, "RPBE": 0.42, "ωB97M-V": 4.37}, {"member": "HfF₄(100) with one added HfF₄ unit", "note": "[Hf with 4 OCH₃] → [vacancy] + Hf(OCH₃)₄. It starts from a rebuilt surface, 0.09 eV below the prepared one in r²SCAN+rVV10, in which the Hf atom has 6 F as neighbours. HSE06-D3(BJ), rev-vdW-DF2 and above all RPBE put the prepared surface below the rebuilt one, which shifts their values wherever only one side is rebuilt. With 4 OCH₃, the Hf atom has moved 2.9 Å from its place in the rebuilt surface.", "r²SCAN+rVV10": 3.59, "HSE06-D3(BJ)": 3.17, "rev-vdW-DF2": 2.9, "RPBE": 0.7, "ωB97M-V": 3.62}, {"member": "amorphous HfF₄", "note": "[Hf with 4 OCH₃] → [vacancy] + Hf(OCH₃)₄. By a learned potential, the surface with 4 OCH₃ on its Hf atom and 4 F fewer is metastable by about 0.3 eV. Its own record lists a doubt.", "r²SCAN+rVV10": 3.97, "HSE06-D3(BJ)": 3.64, "rev-vdW-DF2": 3.17, "ωB97M-V": 4.02}]}, {"quantity": "the energy of the whole removal from this site, in eV", "methods_and_checks": ["A model of a step in thermal atomic layer etching. Materials and reagents are varied systematically, so this pair needn't be a known or workable etch. Each value is the energy of its equation's right side less the left, so a large positive one is a very unfavourable step. What isn't in square brackets is a gas. Each gas is the one written molecule, though some would condense or form dimers, as those of Al and Ga do strongly. Plane-wave PAW DFT, with no zero-point terms. Learned potentials proposed the structures, r²SCAN+rVV10 converged them, and any other method is a single point on those. RPBE has no dispersion term, so can put a state that dispersion binds, as it does a large adsorbed molecule, far too high. This sort missed our check against the temperatures at which chlorosilanes and TiCl₄ begin to etch fluoride powders, which tests only an order. Over 17 cases, the energy of an atom's whole removal from one flat face in r²SCAN+rVV10 put 28 of 38 like pairs (74%) in the measured order, where the mark was 75% and chance gives 50%. Those cases rest on seven slabs, and no other ligand or sort of surface was tested. With two or more ligands on the atom, one search alone can miss a far lower form. "], "members": [{"member": "HfF₄(-111)", "note": "[surface] + 4 CH₃OH → [vacancy] + Hf(OCH₃)₄ + 4 HF. This slab ends otherwise than ZrF₄'s of the same face, with two terminal F on the site for one, so their difference isn't the element's.", "r²SCAN+rVV10": 4.84, "HSE06-D3(BJ)": 4.5, "rev-vdW-DF2": 4.13, "RPBE": 3.26, "ωB97M-V": 4.73}, {"member": "HfF₄(100)", "note": "[surface] + 4 CH₃OH → [vacancy] + Hf(OCH₃)₄ + 4 HF.", "r²SCAN+rVV10": 5.53, "HSE06-D3(BJ)": 4.93, "rev-vdW-DF2": 4.47, "RPBE": 2.91, "ωB97M-V": 5.46}, {"member": "HfF₄(100) with one added HfF₄ unit", "note": "[surface] + 4 CH₃OH → [vacancy] + Hf(OCH₃)₄ + 4 HF. It starts from a rebuilt surface, 0.09 eV below the prepared one in r²SCAN+rVV10, in which the Hf atom has 6 F as neighbours. HSE06-D3(BJ), rev-vdW-DF2 and above all RPBE put the prepared surface below the rebuilt one, which shifts their values wherever only one side is rebuilt.", "r²SCAN+rVV10": 4.09, "HSE06-D3(BJ)": 3.31, "rev-vdW-DF2": 3.04, "ωB97M-V": 4.05}, {"member": "amorphous HfF₄", "note": "[surface] + 4 CH₃OH → [vacancy] + Hf(OCH₃)₄ + 4 HF. Its own record lists a doubt.", "r²SCAN+rVV10": 4.88, "HSE06-D3(BJ)": 4.43, "rev-vdW-DF2": 4.0, "RPBE": 2.81, "ωB97M-V": 4.83}]}, {"quantity": "the energy to take up the last ligand from another reagent, in eV", "methods_and_checks": ["A model of a step in thermal atomic layer etching. Materials and reagents are varied systematically, so this pair needn't be a known or workable etch. Each value is the energy of its equation's right side less the left, so a large positive one is a very unfavourable step. What isn't in square brackets is a gas. Each gas is the one written molecule, though some would condense or form dimers, as those of Al and Ga do strongly. Plane-wave PAW DFT, with no zero-point terms. Learned potentials proposed the structures, r²SCAN+rVV10 converged them, and any other method is a single point on those. RPBE has no dispersion term, so can put a state that dispersion binds, as it does a large adsorbed molecule, far too high. This sort missed our check against the temperatures at which chlorosilanes and TiCl₄ begin to etch fluoride powders, which tests only an order. Over 17 cases, the energy of an atom's whole removal from one flat face in r²SCAN+rVV10 put 28 of 38 like pairs (74%) in the measured order, where the mark was 75% and chance gives 50%. Those cases rest on seven slabs, and no other ligand or sort of surface was tested. With two or more ligands on the atom, one search alone can miss a far lower form. "], "members": [{"member": "HfF₄(-111)", "note": "[Hf with 3 OCH₃] + Si(CH₃)₃(OCH₃) → [Hf with 4 OCH₃] + SiF(CH₃)₃. This slab ends otherwise than ZrF₄'s of the same face, with two terminal F on the site for one, so their difference isn't the element's.", "r²SCAN+rVV10": -0.09, "HSE06-D3(BJ)": -0.03, "rev-vdW-DF2": -0.06, "RPBE": 0.32, "ωB97M-V": -0.11}, {"member": "HfF₄(100)", "note": "[Hf with 3 OCH₃] + Si(CH₃)₃(OCH₃) → [Hf with 4 OCH₃] + SiF(CH₃)₃. By a learned potential, the surface with 4 OCH₃ on its Hf atom and 4 F fewer is metastable by about 0.3 eV.", "r²SCAN+rVV10": 0.05, "HSE06-D3(BJ)": 0.03, "rev-vdW-DF2": 0.06, "RPBE": 0.25, "ωB97M-V": 0.06}, {"member": "HfF₄(100) with one added HfF₄ unit", "note": "[Hf with 3 OCH₃] + Si(CH₃)₃(OCH₃) → [Hf with 4 OCH₃] + SiF(CH₃)₃. It starts from a rebuilt surface, 0.09 eV below the prepared one in r²SCAN+rVV10, in which the Hf atom has 6 F as neighbours. HSE06-D3(BJ), rev-vdW-DF2 and above all RPBE put the prepared surface below the rebuilt one, which shifts their values wherever only one side is rebuilt. With 3 OCH₃, the Hf atom has moved 2.9 Å from its place in the rebuilt surface. With 4 OCH₃, the Hf atom has moved 2.9 Å from its place in the rebuilt surface.", "r²SCAN+rVV10": -0.27, "HSE06-D3(BJ)": -0.27, "rev-vdW-DF2": -0.24, "RPBE": -0.13, "ωB97M-V": -0.27}, {"member": "amorphous HfF₄", "note": "[Hf with 3 OCH₃] + Si(CH₃)₃(OCH₃) → [Hf with 4 OCH₃] + SiF(CH₃)₃. By a learned potential, the surface with 4 OCH₃ on its Hf atom and 4 F fewer is metastable by about 0.3 eV. Its own record lists a doubt.", "r²SCAN+rVV10": -0.04, "HSE06-D3(BJ)": -0.01, "rev-vdW-DF2": 0.0, "RPBE": 0.44, "ωB97M-V": -0.05}], "agreement": {"margin": 0.03, "all methods but RPBE": {"on_each_member's_sign": {"agree": 1, "disagree": 0, "too_close_to_tell": 3}, "on_each_pair's_order": {"agree": 5, "disagree": 0, "too_close_to_tell": 1}}, "all methods": {"on_each_member's_sign": {"agree": 1, "disagree": 2, "too_close_to_tell": 1}, "on_each_pair's_order": {"agree": 3, "disagree": 2, "too_close_to_tell": 1}}, "HSE06-D3(BJ) against r²SCAN+rVV10": {"on_each_member's_sign": {"agree": 1, "disagree": 0, "too_close_to_tell": 3}, "on_each_pair's_order": {"agree": 5, "disagree": 0, "too_close_to_tell": 1}, "mean_difference": 0.0175, "mean_absolute_difference_as_percent_of_the_mean_size": 24.4, "mean_absolute_difference_in_changes_between_members_as_percent_of_their_mean_size": 26.7}, "rev-vdW-DF2 against r²SCAN+rVV10": {"on_each_member's_sign": {"agree": 3, "disagree": 0, "too_close_to_tell": 1}, "on_each_pair's_order": {"agree": 6, "disagree": 0}, "mean_difference": 0.0275, "mean_absolute_difference_as_percent_of_the_mean_size": 24.4, "mean_absolute_difference_in_changes_between_members_as_percent_of_their_mean_size": 8.9}, "ωB97M-V against r²SCAN+rVV10": {"on_each_member's_sign": {"agree": 4, "disagree": 0}, "on_each_pair's_order": {"agree": 6, "disagree": 0}, "mean_difference": -0.005, "mean_absolute_difference_as_percent_of_the_mean_size": 8.9, "mean_absolute_difference_in_changes_between_members_as_percent_of_their_mean_size": 9.9}, "RPBE against r²SCAN+rVV10": {"on_each_member's_sign": {"agree": 2, "disagree": 2}, "on_each_pair's_order": {"agree": 4, "disagree": 2}, "mean_difference": 0.307, "mean_absolute_difference_as_percent_of_the_mean_size": 273.3, "mean_absolute_difference_in_changes_between_members_as_percent_of_their_mean_size": 121.8}}}, {"quantity": "the energy of the whole removal from this site by that reagent, in eV", "methods_and_checks": ["A model of a step in thermal atomic layer etching. Materials and reagents are varied systematically, so this pair needn't be a known or workable etch. Each value is the energy of its equation's right side less the left, so a large positive one is a very unfavourable step. What isn't in square brackets is a gas. Each gas is the one written molecule, though some would condense or form dimers, as those of Al and Ga do strongly. Plane-wave PAW DFT, with no zero-point terms. Learned potentials proposed the structures, r²SCAN+rVV10 converged them, and any other method is a single point on those. RPBE has no dispersion term, so can put a state that dispersion binds, as it does a large adsorbed molecule, far too high. This sort missed our check against the temperatures at which chlorosilanes and TiCl₄ begin to etch fluoride powders, which tests only an order. Over 17 cases, the energy of an atom's whole removal from one flat face in r²SCAN+rVV10 put 28 of 38 like pairs (74%) in the measured order, where the mark was 75% and chance gives 50%. Those cases rest on seven slabs, and no other ligand or sort of surface was tested. With two or more ligands on the atom, one search alone can miss a far lower form. "], "members": [{"member": "HfF₄(-111)", "note": "[surface] + 4 Si(CH₃)₃(OCH₃) → [vacancy] + Hf(OCH₃)₄ + 4 SiF(CH₃)₃. This slab ends otherwise than ZrF₄'s of the same face, with two terminal F on the site for one, so their difference isn't the element's.", "r²SCAN+rVV10": 2.66, "HSE06-D3(BJ)": 2.46, "rev-vdW-DF2": 2.11, "RPBE": 0.8, "ωB97M-V": 2.67}, {"member": "HfF₄(100)", "note": "[surface] + 4 Si(CH₃)₃(OCH₃) → [vacancy] + Hf(OCH₃)₄ + 4 SiF(CH₃)₃.", "r²SCAN+rVV10": 3.34, "HSE06-D3(BJ)": 2.9, "rev-vdW-DF2": 2.46, "RPBE": 0.45, "ωB97M-V": 3.4}, {"member": "HfF₄(100) with one added HfF₄ unit", "note": "[surface] + 4 Si(CH₃)₃(OCH₃) → [vacancy] + Hf(OCH₃)₄ + 4 SiF(CH₃)₃. It starts from a rebuilt surface, 0.09 eV below the prepared one in r²SCAN+rVV10, in which the Hf atom has 6 F as neighbours. HSE06-D3(BJ), rev-vdW-DF2 and above all RPBE put the prepared surface below the rebuilt one, which shifts their values wherever only one side is rebuilt.", "r²SCAN+rVV10": 1.91, "HSE06-D3(BJ)": 1.28, "ωB97M-V": 1.98}, {"member": "amorphous HfF₄", "note": "[surface] + 4 Si(CH₃)₃(OCH₃) → [vacancy] + Hf(OCH₃)₄ + 4 SiF(CH₃)₃. Its own record lists a doubt.", "r²SCAN+rVV10": 2.69, "HSE06-D3(BJ)": 2.39, "rev-vdW-DF2": 1.99, "ωB97M-V": 2.77}]}]}